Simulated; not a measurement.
{"formula": "CuC5N2H5I", "space_group": "P-1", "property": "refractive index and optical absorption", "method": {"name": "r²SCAN+rVV10 by independent particles, moved to HSE06's gap, without excitons, local fields, phonons or spin–orbit coupling", "program": "dft", "known_error": "In our tests on 54 crystals with direct gaps over 1.2 eV, it missed the refractive index measured below the gap by 3% on average, while Abbe numbers were about a quarter too high, and absorption near the edge was often only half the measured."}, "notes": ["The onsets share the error of HSE06's gap. In our tests on 80 compounds of Cu or Ag, HSE06 missed the measured gap by 0.35 eV on average, and was usually too narrow.", "The remaining notes are on the crystal's structure and ground state.", "r²SCAN binds monovalent Cu in halides too weakly against divalent Cu and the metal, by 0.3 to 0.5 eV for each Cu atom in our tests against measurement. So it makes the real CuCl, CuBr and CuI unstable, and halides with less Cu too stable.", "r²SCAN+rVV10 puts Cu's and Ag's filled d levels too high, so such a compound's gap is typically 0.6 to 1.1 eV too narrow, and can close."], "caution": "Some of these results are doubtful; see the notes after them.", "values": {"refractive_index_at_long_wavelengths": 2.08, "electronic_permittivity": 4.35, "refractive_index_at_589_nm": 2.32, "refractive_index_at_589_nm_by_polarisation": {"at 21° from a": 1.9, "at 33° from b": 2.2, "at 28° from c": 2.86}, "birefringence_at_long_wavelengths": 0.465, "birefringence_at_589_nm": 0.963, "abbe_number": null, "onset_of_direct_absorption_at_1_per_μm_eV": 1.7, "onset_above_band_gap_eV": 0.09, "onset_of_direct_absorption_at_10_per_μm_eV": 2.09, "direct_absorption_at_589_nm_per_μm": 11, "efficiency_of_an_ideal_solar_cell_0.5_μm_thick_by_direct_absorption_percent": 27.2}, "structure": {"cell": {"a": 4.14, "b": 7.679, "c": 10.501, "alpha": 88.56, "beta": 87.9, "gamma": 79.14}, "sites": [["Cu", "2i", 0.1881, 0.3786, 0.0613], ["C", "2i", 0.1332, 0.5621, 0.6574], ["C", "2i", 0.133, 0.2782, 0.3353], ["C", "2i", 0.3871, 0.0118, 0.6752], ["C", "2i", 0.455, 0.0465, 0.4393], ["C", "2i", 0.4823, 0.912, 0.783], ["N", "2i", 0.2139, 0.19, 0.4434], ["N", "2i", 0.2814, 0.2345, 0.2202], ["H", "2i", 0.0286, 0.4452, 0.6376], ["H", "2i", 0.1956, 0.1287, 0.6798], ["H", "2i", 0.2609, 0.5363, 0.7469], ["H", "2i", 0.3054, 0.5787, 0.579], ["H", "2i", 0.3652, 0.9472, 0.8752], ["I", "2i", 0.2355, 0.7144, 0.0854]], "relaxed_in": "r²SCAN+rVV10", "starting_structure": "a measured one from the Crystallography Open Database"}, "ground_state": {"method": "r²SCAN+rVV10", "program": "dft", "energy_above_hull_meV_per_atom": 195, "magnetic_order": "none"}, "notes_on_the_results": {"notes": ["Every transition is moved up by 0.87 eV, which makes the least direct gap 1.61 eV, as in HSE06. That is also its band gap.", "The transition across r²SCAN+rVV10's least direct gap, at Γ, is forbidden or nearly so: its Kane energy 2|p|²/m is under 0.01 eV. No transition at that point up to 3.0 eV higher has a mean Kane energy of 1 eV.", "Some polarisation reaches 1 per μm at 1.67 eV, and at 1.93 eV all of them do, a spread of 0.26 eV. The first polarisation lies at 4° from c and the last at 41° from a, 66° apart.", "Up to 9 eV, the mean ε₂, smoothed, has 6 peaks, of which the lowest in energy and the most prominent are 2.1 at 2.2 eV, 2.6 at 2.9 eV, 2.7 at 4.7 eV and 4.0 at 6.1 eV.", "Light of 589 nm lies above the direct gap, so the index there is the real part of a complex one, which we haven't tested and which can change fast with the wavelength. The mean index doesn't rise from 656 nm to 486, where it is 2.45 and 2.14, so it has no Abbe number.", "The mean indices, the absorption, its onsets and the efficiency are from n and k averaged over the three principal polarisations, whose permittivities are the eigenvalues of the complex tensor. The electronic permittivity is the mean of those eigenvalues in the static limit, and so needn't be the mean index squared. At 589 nm the three polarisations have indices of 1.97, 2.15 and 2.86, and coefficients 4πk/λ of 2.4, 7.9 and 21 per μm. The principal polarisations aren't all linear here, so their indices differ from those of linear ones, which give the birefringence. The onsets that are given for single polarisations are for linear ones, which needn't be these. Where the polarisations differ much, a real film or powder can be far from their mean, depending on its grains' size and orientation.", "Sunlight (AM1.5G) offers 25.2 mA/cm² above the band gap of 1.61 eV, of which a film 500 nm thick on a mirror, with no reflection at its front, absorbs 22.7. With only the radiative loss of a perfect absorber with that gap, a film's efficiency would be 27.2%. That is as uncertain as the absorption near the edge.", "The shift exceeds the gap that it corrects, so the strength of the absorption near the edge is uncertain. Local fields would lower the index and the absorption most for light polarised perpendicular to its layers. In our tests on four layered semiconductors, that index less the one within the layers was 0.2 to 0.6 too high, so a large birefringence may be half the real one, and a small one many times too small or of the wrong sign. If p, d or f levels of I form a band edge, spin–orbit coupling mixes them, which can brighten a weak or forbidden transition, though not one that parity forbids, and can shrink the spread between polarisations.", "Spin–orbit coupling, which is left out, narrows the least direct gap by 0.11 eV, and may move the onsets by as much."]}, "run_times": {"this_property": ["HSE06 single point with band energies (28 atoms, 48 k-points, bands at 4 k-points): 33 s on 32 vCPUs (AMD EPYC).", "r²SCAN+rVV10 single point with independent-particle optics, 2 runs (28 atoms, 108 k-points): 26 s (1 k-point for the optics, 35 empty bands) and 7.5 min (75 empty bands) on 16 vCPUs (AMD EPYC).", "Together these used 2.4 vCPU-hours."]}}